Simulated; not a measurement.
{"formula": "La2RhAu3Al4", "space_group": "P-4m2", "property": "Mössbauer parameters", "of": {"nucleus": "197Au"}, "method": {"name": "r²SCAN", "program": "dft", "known_error": "Those of linear gold(I) were 11 to 38% too small, and those of square-planar gold(III) up to 1.9 mm/s off, most of all where the measured one is near zero."}, "notes": ["Spin–orbit coupling is left out, which can move the gradients at and beside Au. In our tests it moved some heavy elements' by next to nothing, and Bi's in Bi₂Se₃ by over half.", "The line was fitted to shifts from −1.47 to +2.45 mm/s, so one outside that range may be further off."], "caution": "Some of these results are doubtful; see the notes after them.", "structure": {"cell": {"a": 4.402, "c": 10.463}, "sites": [["La", "2g", 0, 0.5, 0.247], ["Rh", "1a", 0, 0, 0], ["Au", "1b", 0.5, 0.5, 0], ["Au", "2g", 0, 0.5, 0.6339], ["Al", "1c", 0.5, 0.5, 0.5], ["Al", "1d", 0, 0, 0.5], ["Al", "2g", 0, 0.5, 0.8801]], "relaxed_in": "r²SCAN", "starting_structure": "a calculated one from the Alexandria database"}, "values": {"sites": {"Au1": {"isomer_shift_mm_per_s": null, "quadrupole_splitting_mm_per_s": 0.3, "Vzz_1e21_V_per_m2": 2.79, "asymmetry": 0, "Vzz_axis": "along c"}, "Au2": {"isomer_shift_mm_per_s": null, "quadrupole_splitting_mm_per_s": 0.54, "Vzz_1e21_V_per_m2": 4.99, "asymmetry": 0.38, "Vzz_axis": "along c (towards a neighbouring Al)"}}}, "ground_state": {"method": "r²SCAN", "program": "dft", "energy_above_hull_meV_per_atom": 51, "magnetic_order": "none"}, "notes_on_the_results": {"notes": ["The parameters are for atoms at rest. Velocities are for the γ ray of 77.3 keV. The splitting has the sign of eQVzz, for the ground level's tabulated quadrupole moment Q of +547 mb (Stone, IAEA, INDC(NDS)-0833, 2021). A site's number counts its element's sites in the structure's order.", "At Au1 the isomer shift comes out as +4.39 mm/s.", "At Au1, a coarser mesh of k-points changes the quadrupole splitting by 0.06 mm/s.", "At Au2 the isomer shift comes out as +5.48 mm/s.", "By Löwdin's projections in the DFT code, Au1's d orbitals hold 9.54 electrons, and dxy + dx²−y² − (dxz + dyz)/2 − dz² is −0.01, with z along the axis of Vzz; Au2's d orbitals hold 9.52 electrons, and dxy + dx²−y² − (dxz + dyz)/2 − dz² is −0.01, with z along the axis of Vzz. These counts move charge from anions to cations, so they compare only between sites with like neighbours, and to about 0.03 electron. A positive imbalance makes Vzz more positive, but uneven p orbitals, which aren't counted, often outweigh it.", "The isomer shift is against a source in Pt, from the density at the nucleus by a straight line that is fitted to the measured shifts of 12 sites. It misses those by nearly a fifth of their range, so the shift isn't given as a value."]}, "run_times": {"this_property": ["r²SCAN single point with electric field gradients (10 atoms, 1,960 k-points): 1.8 min on 4 vCPUs (Intel Xeon).", "r²SCAN single point with electric field gradients on a coarser k-mesh as a check (10 atoms, 968 k-points): 89 s on 4 vCPUs (Intel Xeon).", "r²SCAN single point (10 atoms, 432 k-points): 32 s on 4 vCPUs (AMD EPYC).", "Together these used 15 vCPU-minutes."]}}